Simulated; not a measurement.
{"formula": "Cs6HF5", "space_group": "C2/m", "property": "Bader charges", "method": {"name": "r²SCAN+rVV10, with Bader's analysis of the density", "program": "our DFT code", "known_error": "In our tests on over 100 crystals, our DFT code's and VASP's mean charges of an element differed by 0.01 e in the median, and by about 0.3 e at most, in perchlorates, where our DFT code's match a calculation with all the electrons."}, "notes": ["A Bader charge is not an oxidation state: in a salt it's usually smaller, and in an alloy it also counts how the atoms share the space.", "Our own script averages the atoms' charges, and gives any maximum of the density on a bond between two like atoms of a non-metal or metalloid to those atoms.", "The remaining notes are on the crystal's structure and ground state.", "The gap in r²SCAN+rVV10 is typically 20 to 30% too narrow, by our tests."], "values": {"mean_charges_e": {"Cs": 0.87, "H": -0.75, "F": -0.89}, "mean_basin_volumes_Å3": {"Cs": 36.2, "H": 17.3, "F": 17.7}}, "structure": {"cell": {"a": 7.337, "b": 12.713, "c": 7.336, "beta": 109.48}, "sites": [["Cs", "4i", 0.2555, 0, 0.7454], ["Cs", "8j", 0.2451, 0.3298, 0.7469], ["H", "2a", 0, 0, 0], ["F", "2d", 0, 0.5, 0.5], ["F", "4g", 0, 0.3327, 0], ["F", "4h", 0, 0.1645, 0.5]], "relaxed_in": "r²SCAN+rVV10", "starting_structure": "a calculated one from the Alexandria database"}, "ground_state": {"method": "r²SCAN+rVV10", "program": "our DFT code", "energy_above_hull_meV_per_atom": 4, "magnetic_order": "none"}, "run_times": {"this_property": ["Our DFT code, r²SCAN+rVV10 single point with Bader charges (12 atoms, 5×5×5 k-mesh): 7 s on 16 vCPUs (AMD EPYC)."]}}